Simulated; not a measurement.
{"formula": "InNbO4", "space_group": "P2/c", "property": "Seebeck coefficient against doping and temperature", "of": {"carriers": "holes"}, "method": {"name": "Boltzmann equation at a constant relaxation time, on r²SCAN's bands with spin–orbit coupling", "program": "The DFT code and BoltzTraP2 26.3.1", "known_error": "In our only tests with gaps over 1 eV in r²SCAN, on three oxides and TiCoSb, whose gaps reach 2.2 eV, it fell short of all 14 measured coefficients, typically by a third."}, "notes": ["BoltzTraP2 interpolated the bands from 383 k-points that symmetry leaves distinct, and misses further points near the edges by about 2 meV.", "Each mass is that of one parabolic band with as many holes and the same conductivity or Seebeck coefficient.", "The values without an axis are for grains of all orientations side by side. In so low a symmetry the axes are the conductivity's principal ones, which are found anew at each doping and temperature.", "While one sign of carrier conducts, the coefficient depends on how the relaxation time changes with energy, and not on its length. The second set of values has scattering in proportion to the density of states, which in doped crystals missed measurements by more, nearly always falling short, and sometimes had the wrong sign.", "Doping only moves the Fermi level in the static crystal's bands, which is crude at 10²¹ per cm³. Phonon drag and polarons are left out, and whether the crystal can be so doped or so heated isn't calculated.", "The remaining notes are on the crystal's structure and ground state.", "In a wide-gap oxide of Ti, V, Nb, Ta, Mo or W, the gap in r²SCAN is typically 0 to 15% below the measured edge of absorption, by our tests."], "caution": "Some of these results are doubtful; see the notes after them.", "structure": {"cell": {"a": 4.859, "b": 5.797, "c": 5.153, "beta": 91.02}, "sites": [["In", "2e", 0, 0.1812, 0.25], ["Nb", "2f", 0.5, 0.6783, 0.25], ["O", "4g", 0.2404, 0.1188, 0.5985], ["O", "4g", 0.2851, 0.3974, 0.0615]], "relaxed_in": "r²SCAN", "starting_structure": "a measured one from the Crystallography Open Database"}, "values": {"net_doping_per_cm3": [1e+18, 1e+19, 1e+20, 1e+21], "seebeck_coefficient_microvolt_per_K": {"300 K": [701, 504, 312, 155], "600 K": [818, 619, 422, 232], "900 K": [865, 667, 469, 273]}, "seebeck_coefficient_with_scattering_by_density_of_states_microvolt_per_K": {"300 K": [598, 400, 208, 56], "600 K": [723, 525, 328, 147], "900 K": [795, 596, 399, 209]}, "seebeck_coefficient_by_axis_microvolt_per_K": {"best conducting": {"300 K": [694, 497, 304, 146], "600 K": [813, 615, 418, 229], "900 K": [863, 665, 467, 271]}, "second": {"300 K": [717, 519, 328, 173], "600 K": [831, 633, 435, 243], "900 K": [873, 675, 477, 280]}, "third": {"300 K": [695, 497, 305, 147], "600 K": [806, 608, 411, 221], "900 K": [858, 659, 461, 266]}}, "conductivity_over_relaxation_time_1e18_per_ohm_m_s": {"300 K": [0.011, 0.1, 1.0, 8.7], "600 K": [0.0071, 0.07, 0.7, 6.5], "900 K": [0.0054, 0.054, 0.53, 5.1]}, "conductivity_over_relaxation_time_by_axis_1e18_per_ohm_m_s": {"best conducting": {"300 K": [0.013, 0.13, 1.3, 10], "600 K": [0.0082, 0.082, 0.82, 7.5], "900 K": [0.0062, 0.062, 0.61, 5.8]}, "second": {"300 K": [0.0096, 0.096, 0.94, 8.6], "600 K": [0.0073, 0.073, 0.73, 6.9], "900 K": [0.0059, 0.059, 0.58, 5.6]}, "third": {"300 K": [0.009, 0.09, 0.87, 7.2], "600 K": [0.0056, 0.056, 0.55, 5.0], "900 K": [0.004, 0.04, 0.4, 3.8]}}, "fermi_level_below_the_valence_band_top_eV": {"300 K": [-0.14, -0.08, -0.02, 0.06], "600 K": [-0.36, -0.24, -0.12, 0.01], "900 K": [-0.61, -0.43, -0.25, -0.06]}, "conductivity_mass_in_electron_masses": {"300 K": [2.7, 2.7, 2.7, 3.3], "600 K": [4.0, 4.0, 4.0, 4.4], "900 K": [5.3, 5.3, 5.3, 5.5]}, "seebeck_mass_in_electron_masses": {"300 K": [5.0, 5.0, 5.2, 6.4], "600 K": [6.2, 6.2, 6.2, 6.3], "900 K": [5.9, 5.9, 5.9, 5.9]}, "highest_power_factor_over_relaxation_time_1e10_W_per_m_K2_s": {"300 K": 21, "600 K": 35, "900 K": 38}, "doping_at_that_power_factor_per_cm3": {"300 K": 1e+21, "600 K": 1e+21, "900 K": 1e+21}, "seebeck_coefficient_at_that_power_factor_microvolt_per_K": {"300 K": 155, "600 K": 232, "900 K": 273}, "gap_of_these_bands_eV": 3.77}, "ground_state": {"method": "r²SCAN", "program": "dft", "energy_above_hull_meV_per_atom": 0, "magnetic_order": "none"}, "notes_on_the_results": {"notes": ["The bands have a gap of 3.77 eV, against a gap of 3.77 eV without spin–orbit coupling.", "Within 0.3 eV of their top, the valence bands have maxima at a point near k = (0.31, 0, −0.25) (2 valleys), at the zone-boundary point k = (0.5, 0, 0) (one valley, 0.05 eV lower), at the zone-boundary point k = (0, 0.5, 0) (one valley, 0.07 eV lower), at a point near k = (0.35, 0, −0.08) (2 valleys, 0.12 eV lower) and further off at other points. Here k is in the reciprocal axes of the conventional cell. Valleys with a barrier of under 15 meV between them count as one.", "The highest power factor is sought among the dopings of 10¹⁷ to 10²¹ per cm³ that give the coefficient the carriers' own sign, and leave the Fermi level within 0.5 eV of the gap. At 300, 600 and 900 K it is still rising at one of those limits."]}, "run_times": {"this_property": ["r²SCAN+SOC single point with band energies, 4 runs (12 atoms, 72 k-points): from 9 s (bands at 5 k-points) to 68 s (bands at 296 k-points) on 16 vCPUs (AMD EPYC), summing to 2.3 min.", "BoltzTraP2, band interpolation and Boltzmann transport (12 atoms, 15 bands, 383 irreducible k-points): 31 s on 4 vCPUs (Intel Xeon).", "BoltzTraP2, band interpolation and search for valleys (12 atoms, 15 bands, 383 irreducible k-points): 21 s on 4 vCPUs (Intel Xeon).", "Together these used 41 vCPU-minutes."]}}